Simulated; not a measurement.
{"formula": "Ir2PtB2", "space_group": "I4/mmm", "property": "electric field gradients and quadrupole couplings", "method": {"name": "r²SCAN", "program": "dft", "known_error": "These runs use's own PAW data, which differ from the ground state's."}, "notes": ["The gradients are for atoms at rest. Vzz is the tensor's principal value of largest size. A coupling is the size of eQVzz/h, for the isotope's tabulated quadrupole moment Q (Stone, IAEA, INDC(NDS)-0833, 2021).", "Spin–orbit coupling is left out, which can move the gradients at and beside Ir and Pt. In our tests it moved some heavy elements' by next to nothing, and Bi's in Bi₂Se₃ by over half.", "We haven't compared a gradient at Pt with measurement, so the known error doesn't cover it."], "caution": "Some of these results are doubtful; see the notes after them.", "structure": {"cell": {"a": 2.843, "c": 14.392}, "sites": [["Ir", "4e", 0, 0, 0.3588], ["Pt", "2a", 0, 0, 0], ["B", "4d", 0, 0.5, 0.25]], "relaxed_in": "r²SCAN", "starting_structure": "a calculated one from the Alexandria database"}, "values": {"sites": {"Ir": {"Vzz_1e21_V_per_m2": 3.35, "asymmetry": 0.0, "Vzz_axis": "along c", "isotope": "191Ir", "quadrupole_coupling_size_MHz": 66.1, "highest_NQR_line_MHz": 33.0}, "Pt": {"Vzz_1e21_V_per_m2": 3.23, "asymmetry": 0.0}, "B": {"Vzz_1e21_V_per_m2": -1.25, "asymmetry": 0.0, "isotope": "11B", "quadrupole_coupling_size_MHz": 1.22, "highest_NQR_line_MHz": 0.612}}}, "ground_state": {"method": "r²SCAN", "program": "dft", "energy_above_hull_meV_per_atom": 64, "magnetic_order": "none"}, "notes_on_the_results": {"notes": ["By Löwdin's projections in the DFT code, Ir's d orbitals hold 7.79 electrons, and dxy + dx²−y² − (dxz + dyz)/2 − dz² is +0.28, with z along the axis of Vzz. These counts move charge from anions to cations, so they compare only between sites with like neighbours, and to about 0.03 electron. A positive imbalance makes Vzz more positive, but uneven p orbitals, which aren't counted, often outweigh it.", "The gradient at Pt is what is left of large parts that cancel.", "The gradient at Ir is less sure than the known error says.", "At Pt and B, a coarser mesh of k-points may change the gradient by up to a quarter, or by 0.04 × 10²¹ V/m² where it is small."]}, "run_times": {"this_property": ["r²SCAN single point with electric field gradients (5 atoms, 6,400 k-points): 13 s on 4 vCPUs (Intel Xeon).", "r²SCAN single point with electric field gradients on a coarser k-mesh as a check (5 atoms, 3,456 k-points): 31 s on 4 vCPUs (Intel Xeon).", "r²SCAN single point (5 atoms, 1,600 k-points): 10 s on 4 vCPUs (AMD EPYC).", "Together these used 3.6 vCPU-minutes."]}}